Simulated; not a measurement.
{"formula": "Y2NbMnSi2", "space_group": "P-4m2", "property": "electric field gradients and quadrupole couplings", "method": {"name": "r²SCAN", "program": "dft", "known_error": "In our tests on 74 crystals, none a known magnet or with a U, 83 quadrupole couplings lay typically 10% from the measured ones, but small ones can be far off, and in four salts with nearly degenerate d orbitals Fe's Mössbauer splittings were mostly 1.6 to 3 times too large."}, "notes": ["The gradients are for atoms at rest. Vzz is the tensor's principal value of largest size. A coupling is the size of eQVzz/h, for the isotope's tabulated quadrupole moment Q (Stone, IAEA, INDC(NDS)-0833, 2021).", "The gradients are those of the magnetic state, whose order, uneven filling of the orbitals or slight distortion can give a site a gradient or an asymmetry that the structure's symmetry forbids. Where it makes a site's atoms differ, the largest is given. An NQR line leaves out the hyperfine field of that order, which would split it.", "The remaining notes are on the crystal's structure and ground state.", "r²SCAN can give a metal moments that are too large, or that the real one lacks, and can choose the wrong order."], "caution": "Some of these results are doubtful; see the notes after them.", "values": {"sites": {"Y": {"Vzz_1e21_V_per_m2": 1.63, "asymmetry": 0.74}, "Nb": {"Vzz_1e21_V_per_m2": -3.0, "asymmetry": 0.0, "Vzz_axis": "along c", "isotope": "93Nb", "quadrupole_coupling_size_MHz": 23.2, "highest_NQR_line_MHz": 3.87}, "Mn": {"Vzz_1e21_V_per_m2": 3.49, "asymmetry": 0.0, "isotope": "55Mn", "quadrupole_coupling_size_MHz": 27.8, "highest_NQR_line_MHz": 8.35}, "Si": {"Vzz_1e21_V_per_m2": -1.43, "asymmetry": 0.8}}}, "structure": {"cell": {"a": 3.992, "c": 7.547}, "sites": [["Y", "2g", 0, 0.5, 0.3462], ["Nb", "1a", 0, 0, 0], ["Mn", "1b", 0.5, 0.5, 0], ["Si", "2g", 0, 0.5, 0.7699]], "relaxed_in": "r²SCAN", "starting_structure": "a calculated one from the Open Quantum Materials Database"}, "ground_state": {"method": "r²SCAN", "program": "dft", "energy_above_hull_meV_per_atom": 58, "magnetic_order": "ferromagnetic"}, "notes_on_the_results": {"notes": ["By Löwdin's projections, Nb's d orbitals hold 4.47 electrons, and dxy + dx²−y² − (dxz + dyz)/2 − dz² is 0.00, with z along the axis of Vzz. These counts move charge from anions to cations, so they compare only between sites with like neighbours, and to about 0.03 electron. A positive imbalance makes Vzz more positive, but uneven p orbitals, which aren't counted, often outweigh it.", "At Y, Mn and Si, a coarser mesh of k-points may change the gradient by up to a quarter, or by 0.04 × 10²¹ V/m² where it is small.", "Where the asymmetry is near 1, Vzz's sign and axis say little."]}, "run_times": {"this_property": ["r²SCAN single point with electric field gradients, 2 runs (6 atoms, spin-polarised): 22 s (1,452 k-points) and 57 s (3,388 k-points) on 16 vCPUs (AMD EPYC).", "r²SCAN single point (6 atoms, 810 k-points, spin-polarised): 72 s on 4 vCPUs (AMD EPYC).", "Together these used 26 vCPU-minutes."]}}